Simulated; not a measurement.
{"reaction": "Ta(NEt)(OiPr)3 → Ta(NEt)H(OiPr)2 + Me2CO", "what": "β-Hydride elimination from OiPr in (ethylimido)triisopropoxotantalum, in the gas", "ligands": {"NEt": "ethylimido", "OiPr": "isopropoxo"}, "about": "Each species is calculated as one uncharged molecule in vacuum, in its lowest form found, whatever its form in a real solid, liquid or vapour. Molecules are chosen to fill series, and some have never been made.", "series": ["β-Hydride elimination from X in Ta(NEt)X3, in the gas", "β-Hydride elimination from OiPr in Ta(OiPr)3Z (Z doubly bound), in the gas"], "method": {"program": "The DFT code, in Gaussian basis sets, with all electrons and scalar relativity (X2C).", "structures": "Shapes, conformers and spins were searched with the learned potential OrbMol-v2. The lowest few of each spin were then relaxed in PBE0-D3(BJ), which also gave the harmonic vibrations. That used x2c-TZVPPall on C and H, and the energies' basis on other atoms.", "energies": "Single points on those structures, each with a search for lower electronic states, in x2c-TZVPPall (quadruple zeta from K on) with added diffuse functions, and with no counterpoise correction. Open shells are unrestricted, and so is a singlet where that lowers it. Each species has the spin that is lowest in ωB97M-V, which is the main method. ωB97M(2) is a double hybrid.", "CCSD(T)": "On restricted Hartree–Fock orbitals, in x2c-TZVPPall, plus MP2's change on going to x2c-QZVPPall with added diffuse functions. Hf to Hg instead have cc-pwCVTZ-PP and cc-pwCVQZ-PP, with core potentials. The valence is correlated, with any shells just under it, and the rest is frozen. It isn't extrapolated to a complete basis.", "thermal_terms": "An ideal gas at 1 bar, of rigid rotors with PBE0-D3(BJ)'s unscaled harmonic vibrations. The entropy of modes under about 100 cm⁻¹ is damped by Grimme's formula. Only one conformer counts, so entropies and free energies of floppy molecules are rough. All the methods share these terms, and the spin–orbit shift.", "charges_and_bond_orders": "Intrinsic charges and spin populations come from the DFT code's own form of intrinsic atomic orbitals, and bond orders are Wiberg–Mayer indices in similar orbitals.", "spin_orbit_coupling": "Its shift is that of self-consistent two-component PBE0, in a triple-zeta basis with spin–orbit core potentials on heavy atoms. A light degenerate radical has its first-order lowering instead, and a free F, Cl or Br atom has its hydride's shift plus that lowering (an atom's from the DFT code's built-in PBE atom)."}, "check_against_measurements": "This kind of step is unchecked, as the check had no such case. On 16 measured enthalpies of reductive elimination (of H2, CH4, SiH4 or a halogen, mostly from groups 13 and 14), ωB97M-V is off by a mean of 11 kJ/mol (3.7%), and passes the marks that were set beforehand.", "check_of_the_search": "Of 139 random reactions that were searched again, with 2.5 times the effort and other random starts, 0 of 263 species and 2 of 32 saddles came out over 4 kJ/mol lower. The largest fall in a barrier was 41 kJ/mol (13%). The reaction enthalpies moved by a mean of 0.1 kJ/mol (0.04%). That leaves out 1 whose repeat hadn't ended.", "products_less_reactants": {"enthalpy_at_298_K_kJ_per_mol": {"ωB97M-V": 195.6, "PBE0-D3(BJ)": 200.9, "r²SCAN-D4": 201.0, "ωB97M(2)": 198.8, "CCSD(T)": 205.5}, "agreement": "The 5 values agree on its sign. They span 10 kJ/mol, or 5% of ωB97M-V's.", "its_parts_kJ_per_mol": {"ωB97M-V electronic energy": 214.3, "spin–orbit shift": -0.5, "PBE0-D3(BJ) zero-point energy": -20.1, "heating to 298 K": 1.8}, "PBE0-D3(BJ)_entropy_at_298_K_J_per_mol_K": 195, "ωB97M-V_Gibbs_energy_at_1_bar_kJ_per_mol": {"298 K": 137, "500 K": 96, "700 K": 56}, "D3(BJ)_dispersion's_part_of_PBE0's_value_kJ_per_mol": 20.3}, "barrier": {"path": "One step, in the reactant's spin, in which a hydrogen moves from the ligand's β carbon to the centre, through a four-membered ring. No other mechanism was searched, and one may be faster.", "search": "It's the lowest found in 48 tries with the learned potential OrbMol-v2, refined in PBE0-D3(BJ). Only the potential's own saddle, which lies close by, was followed downhill to both sides. ", "check_against_measurements": "This reaction counts as unchecked, as the check had too few cases like it. A check on 9 measured activation energies (of β-hydride elimination from alkyls of B, Al and Ga, and of the decay of SiH4, Si2H6 and GeH4) missed its marks, as only 5 gave a saddle in PBE0. With ωB97M-V added for such saddles, 9 of the same cases give one, and ωB97M-V is off by a mean of 10 kJ/mol (6.3%), and most on Si2H6, whose saddle lies under its products. Its changes between like molecules are 83% off, and too few are clear for a verdict.", "notes": ["In enthalpy the saddle lies below the separate products, so parting those takes more than this barrier."], "from_the_separate_reactants_to_the_saddle_without_tunnelling": {"enthalpy_at_298_K_kJ_per_mol": {"ωB97M-V": 182.7, "PBE0-D3(BJ)": 189.7, "r²SCAN-D4": 184.0, "ωB97M(2)": 184.1, "CCSD(T)": 191.7}, "agreement": "The 5 values agree on its sign. They span 9 kJ/mol, or 5% of ωB97M-V's.", "its_parts_kJ_per_mol": {"ωB97M-V electronic energy": 199.2, "spin–orbit shift": -0.1, "PBE0-D3(BJ) zero-point energy": -16.9, "heating to 298 K": 0.5}, "PBE0-D3(BJ)_entropy_at_298_K_J_per_mol_K": 2, "ωB97M-V_Gibbs_energy_at_1_bar_kJ_per_mol": {"298 K": 182, "500 K": 181, "700 K": 181}, "D3(BJ)_dispersion's_part_of_PBE0's_value_kJ_per_mol": 2.8}, "saddle_in_PBE0-D3(BJ)": {"imaginary_wavenumber_cm⁻¹": 103, "breaking": [{"bond": "C–H", "length_Å": 2.152, "order": 0.09}, {"bond": "Ta–O", "length_Å": 2.299, "order": 0.27}], "forming": [{"bond": "Ta–H", "length_Å": 1.84, "order": 0.63}], "moving_hydrogen's_intrinsic_charge_e": -0.36, "centre's_intrinsic_charge_e": 1.44, "atoms_Å": "Ta 0.000 0.000 0.000; C -1.256 2.892 -2.355; C -1.511 2.655 -0.874; N -0.918 1.456 -0.405; H -1.703 3.834 -2.681; H -0.184 2.928 -2.555; H -1.684 2.084 -2.951; H -1.127 3.513 -0.304; H -2.595 2.629 -0.696; C 2.734 2.236 -1.096; C 2.980 0.930 -0.365; C 4.185 0.188 -0.910; O 1.856 0.098 -0.460; H 1.857 2.740 -0.686; H 3.594 2.902 -1.006; H 2.554 2.043 -2.157; H 3.153 1.151 0.697; H 5.090 0.790 -0.809; H 4.329 -0.750 -0.373; H 4.037 -0.042 -1.968; C -2.831 -1.218 -1.898; C -1.437 -1.734 -2.191; C -0.902 -1.233 -3.518; O -0.545 -1.372 -1.164; H -2.825 -0.127 -1.855; H -3.530 -1.536 -2.674; H -3.183 -1.595 -0.936; H -1.461 -2.831 -2.210; H -0.866 -0.141 -3.516; H 0.108 -1.609 -3.688; H -1.540 -1.559 -4.341; C 0.265 -0.548 3.804; C 0.077 0.556 2.815; C -1.035 1.520 3.065; O 0.936 0.774 1.952; H 0.974 -1.282 3.430; H -0.684 -1.021 4.051; H 0.664 -0.104 4.722; H -0.962 -0.695 1.406; H -1.978 0.992 3.200; H -0.814 2.049 3.999; H -1.116 2.227 2.244"}}, "rates": {"method": "Transition-state theory for this one path, with no tunnelling or recrossing. It's capped where the step or its reverse would outrun the collisions of hard spheres 5 Å across. It's the forward rate alone, in the high-pressure limit, so a small molecule at a reactor's pressure can be far slower, and a surface far faster. The rates aren't checked against measurements, and an error of 10 kJ/mol changes one 8-fold at 300 °C. The methods share their entropies, whose error can be tenfold too, and isn't in the spread.", "200 °C": {"log10_of_the_rate_per_s": {"ωB97M-V": -7.0, "PBE0-D3(BJ)": -7.8, "r²SCAN-D4": -7.2, "ωB97M(2)": -7.2, "CCSD(T)": -8.0}, "spread_across_methods_in_powers_of_ten": 1.0, "in_ωB97M-V": {"set_by": "the saddle", "ΔH_kJ_per_mol": 183, "log10_of_the_prefactor_of_exp(−ΔH/RT)_per_s": 13.2}}, "300 °C": {"log10_of_the_rate_per_s": {"ωB97M-V": -3.4, "PBE0-D3(BJ)": -4.1, "r²SCAN-D4": -3.5, "ωB97M(2)": -3.6, "CCSD(T)": -4.2}, "spread_across_methods_in_powers_of_ten": 0.8, "in_ωB97M-V": {"set_by": "the saddle", "ΔH_kJ_per_mol": 183, "log10_of_the_prefactor_of_exp(−ΔH/RT)_per_s": 13.2}}, "400 °C": {"log10_of_the_rate_per_s": {"ωB97M-V": -0.9, "PBE0-D3(BJ)": -1.4, "r²SCAN-D4": -1.0, "ωB97M(2)": -1.0, "CCSD(T)": -1.6}, "spread_across_methods_in_powers_of_ten": 0.7, "in_ωB97M-V": {"set_by": "the saddle", "ΔH_kJ_per_mol": 183, "log10_of_the_prefactor_of_exp(−ΔH/RT)_per_s": 13.3}}}, "species": [{"species": "Ta(NEt)(OiPr)3", "name": "(ethylimido)triisopropoxotantalum", "formula": "C11H26NO3Ta", "spin": "singlet", "starts_relaxed": {"by the learned potential": 68, "by DFT, until clearly higher": 2}, "in_PBE0-D3(BJ)": {"bonds_to_the_centre": [{"ligand": "NEt", "count": 1, "distances_Å": {"Ta–N": 1.77}, "bond_order": 1.95, "relaxed_force_constant_N_per_m": 754, "ligand's_intrinsic_charge_e": -0.51}, {"ligand": "OiPr", "count": 3, "distances_Å": {"Ta–O": 1.896}, "bond_order": 0.93, "relaxed_force_constant_N_per_m": 391, "ligand's_intrinsic_charge_e": -0.36}], "angles_degrees": {"N–Ta–O": [108, 109, 111], "O–Ta–O": [109, 110]}, "centre's_charge_e": {"intrinsic": 1.6, "Bader": 2.75}, "dipole_moment_D": 1.25, "highest_filled_level_eV": -6.76, "orbital_gap_eV": 6.53, "zero_point_energy_kJ_per_mol": 959.9, "entropy_at_298_K_J_per_mol_K": 666, "strongest_harmonic_infrared_bands_[cm⁻¹,km/mol]": [[549, 211], [1023, 389], [1170, 767], [1383, 148], [3132, 217]], "atoms_Å": "Ta 0.000 0.000 0.000; C -1.245 3.619 -1.321; C -1.859 2.557 -0.422; N -1.013 1.433 -0.236; H -1.926 4.463 -1.446; H -0.311 3.991 -0.896; H -1.026 3.205 -2.308; H -2.101 3.005 0.551; H -2.817 2.234 -0.852; C 2.647 2.533 0.349; C 2.707 1.434 -0.692; C 2.391 1.939 -2.085; O 1.823 0.391 -0.345; H 2.878 2.135 1.338; H 3.361 3.326 0.119; H 1.643 2.965 0.376; H 3.713 0.997 -0.692; H 3.103 2.709 -2.390; H 2.435 1.123 -2.807; H 1.387 2.368 -2.107; C -2.972 -1.536 -1.429; C -1.620 -1.612 -2.110; C -1.508 -0.644 -3.271; O -0.593 -1.368 -1.172; H -3.141 -0.524 -1.051; H -3.774 -1.783 -2.128; H -3.018 -2.231 -0.590; H -1.463 -2.632 -2.478; H -1.652 0.379 -2.915; H -0.523 -0.715 -3.734; H -2.264 -0.860 -4.029; C -2.388 -0.349 2.735; C -0.895 -0.232 2.967; C -0.492 1.158 3.418; O -0.192 -0.583 1.794; H -2.646 -1.354 2.399; H -2.701 0.365 1.969; H -2.941 -0.138 3.653; H -0.595 -0.957 3.733; H -0.775 1.890 2.657; H -0.987 1.421 4.355; H 0.587 1.214 3.568"}}, {"species": "Ta(NEt)H(OiPr)2", "name": "(ethylimido)hydridodiisopropoxotantalum", "formula": "C8H20NO2Ta", "spin": "singlet", "starts_relaxed": {"by the learned potential": 60, "by DFT, until clearly higher": 2}, "in_PBE0-D3(BJ)": {"bonds_to_the_centre": [{"ligand": "NEt", "count": 1, "distances_Å": {"Ta–N": 1.764}, "bond_order": 2.01, "relaxed_force_constant_N_per_m": 761, "ligand's_intrinsic_charge_e": -0.45}, {"ligand": "H", "count": 1, "distances_Å": {"Ta–H": 1.781}, "bond_order": 0.82, "relaxed_force_constant_N_per_m": 195, "ligand's_intrinsic_charge_e": -0.3}, {"ligand": "OiPr", "count": 2, "distances_Å": {"Ta–O": 1.882}, "bond_order": 0.99, "relaxed_force_constant_N_per_m": 413, "ligand's_intrinsic_charge_e": -0.33}], "angles_degrees": {"H–Ta–N": [101], "H–Ta–O": [108], "N–Ta–O": [111, 113], "O–Ta–O": [114]}, "centre's_charge_e": {"intrinsic": 1.42, "Bader": 2.56}, "dipole_moment_D": 2.39, "highest_filled_level_eV": -6.86, "orbital_gap_eV": 6.47, "zero_point_energy_kJ_per_mol": 720.3, "entropy_at_298_K_J_per_mol_K": 565, "strongest_harmonic_infrared_bands_[cm⁻¹,km/mol]": [[1027, 222], [1169, 450], [1380, 143], [1848, 228], [3126, 130]], "atoms_Å": "Ta 0.000 0.000 0.000; C 2.526 2.705 -1.464; C 1.071 2.811 -1.035; N 0.533 1.569 -0.606; H 3.143 2.340 -0.641; H 2.911 3.677 -1.777; H 2.631 2.009 -2.299; H 0.473 3.194 -1.871; H 0.984 3.554 -0.231; H -1.710 -0.003 -0.499; C 3.211 -1.406 -1.318; C 1.837 -1.831 -1.791; C 1.489 -1.260 -3.150; O 0.866 -1.444 -0.841; H 3.981 -1.751 -2.011; H 3.264 -0.316 -1.256; H 3.424 -1.821 -0.331; H 1.798 -2.926 -1.840; H 1.501 -0.169 -3.110; H 2.209 -1.589 -3.902; H 0.494 -1.583 -3.459; C -0.500 1.923 3.099; C 0.396 0.705 3.021; C 1.865 1.073 2.983; O 0.067 -0.063 1.880; H -0.331 2.566 2.231; H -1.550 1.627 3.110; H -0.293 2.498 4.003; H 0.209 0.062 3.888; H 2.149 1.619 3.885; H 2.066 1.708 2.116; H 2.485 0.179 2.911"}}, {"species": "Me2CO", "name": "acetone", "formula": "C3H6O", "smiles": "CC(C)=O", "spin": "singlet"}], "run_times": ["search over shapes, conformers and spins, with the learned potential OrbMol-v2, 3 runs (10 to 42 atoms): 17 to 826 s each on 4 vCPUs (AMD EPYC, Intel Xeon).", "PBE0-D3(BJ) relaxations and vibrations, in the DFT code, 2 runs (32 to 42 atoms): 505 to 1,387 s each on 16 vCPUs (AMD EPYC, Intel Xeon).", "single points in four functionals, with PBE0's charges and bond orders, in the DFT code, 3 runs (32 to 42 atoms): 224 to 465 s each on 16 vCPUs (AMD EPYC).", "PBE0-D3(BJ) relaxations and vibrations, in the DFT code (10 atoms): 15 s on 4 vCPUs (AMD EPYC).", "single points in four functionals, with PBE0's charges and bond orders, in the DFT code (10 atoms): 29 s on 4 vCPUs (AMD EPYC).", "PBE0 single points without and with spin–orbit coupling, in the DFT code, 3 runs (32 to 42 atoms): 47 to 51 s each on 16 vCPUs (AMD EPYC).", "CCSD(T) in a triple-zeta basis, and MP2 in a quadruple-zeta one, in the DFT code, 3 runs (32 to 42 atoms): 57 to 224 s each on one H200.", "PBE0 single points without and with spin–orbit coupling, in the DFT code (10 atoms): 5 s on 4 vCPUs (AMD EPYC).", "CCSD(T) in a triple-zeta basis, and MP2 in a quadruple-zeta one, in the DFT code (10 atoms): 11 s on 8 vCPUs (AMD EPYC).", "search for the saddle point, with the learned potential OrbMol-v2 (42 atoms): 3,143 s on 4 vCPUs (AMD EPYC).", "PBE0-D3(BJ) saddle search and vibrations, in the DFT code (42 atoms): 759 s on 16 vCPUs (AMD EPYC)."]}